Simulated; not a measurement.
{"material": "Fm-3m TbTe(100) on Pmmn CuTe(001)", "family": "joints between two conductors", "design": {"substrate": "CuTe", "film": "TbTe", "fit": 1}, "method": "One abrupt interface between two stoichiometric slabs in vacuum, at 0 K, with the film strained to the substrate. Indices are on the axes of each space group's standard setting. Each crystal was relaxed beforehand in r²SCAN+rVV10 in VASP. The learned potential PET-MAD ranked its faces and endings, and with D3 chose the arrangement, and but for magnetic metals and some other magnets set the film's thinning and inner displacements and each slab's far face, which DFT holds as they are. r²SCAN+rVV10 in our DFT code (PAW, 480 eV, dipole correction) relaxed up to 6 Å on each side of the interface, and the same atoms of each slab alone, for up to three pairs of endings. The values are those of the pair with the highest work of separation less the cost of its two cuts, which is the potential's less what the bare slabs gain in DFT.", "check_against_measurements": {"summary": "The works were compared with published values for 30 pairs. The 6 pairs of solid elements, whose values rest on estimated surface energies, were 0.27 J/m² off (root mean square), but the 24 of a metal on a carbide, nitride or boride, mostly measured as liquid drops and then raised by 28% (the median by which the solid metals' calculated surface energies exceed their liquids' measured surface tensions), were 1.3 J/m² too high on average, and their differences hardly beat predicting none (1.15 against 1.26 J/m²). The work functions of 41 faces, nearly all of elements, were 0.31 eV off, and 0.11 eV too low on average. Works between other compounds, and the distance, are unchecked. About a fifth of the library was added after this comparison: most of its magnets, ordered alloys and semimetals, every crystal of over 24 atoms, and those with Pr, Nd or a noble gas.", "properties": {"work of separation": {"bar": "missed, with an error in a change of 1.18 J/m², against a bar of 0.45 and 1.44 for predicting no change", "least_change_taken_as_resolved": "1.45 J/m²"}, "contact potential": {"bar": "missed, with an error in a change of 0.41 eV, against a bar of 0.30 and 0.82 for predicting no change", "least_change_taken_as_resolved": "0.45 eV"}}}, "warnings": ["The 4f electrons of Tb are held in the core, as for a trivalent atom, by pslibrary's PAW files with an added f projector that was set by agreement with VASP.", "Nothing tests how far the two crystals would react in time, or whether this interface could be grown. Other faces, endings or oxygen contents can give very different values."], "caution": "Some of these results are doubtful; see the notes after them.", "substrate": {"formula": "CuTe", "space_group": "Pmmn", "lattice_lengths_A": [3.195, 3.984, 7.101], "face": "(001)", "cells_in_the_ending": 1, "outer_planes_before_relaxing": "Te, Cu at 1.7 Å, Cu at 2.2 Å", "on_the_relaxed_bare_face": "each element's outermost atom lies at a depth of 0.0 Å for Te and 1.7 Å for Cu", "bare_work_function_eV": 4.68}, "film": {"formula": "TbTe", "space_group": "Fm-3m", "lattice_lengths_A": [6.145, 6.145, 6.145], "face": "(100)", "cells_in_the_ending": 1, "outer_planes_before_relaxing": "TbTe, TbTe at 3.1 Å", "on_the_relaxed_bare_face": "each element's outermost atom lies at a depth of 0.0 Å for Te and 0.7 Å for Tb", "note": "The lattice lengths are the unstrained crystal's, and the bare levels the strained film's.", "bare_work_function_eV": 3.31}, "fit": "4 cells of TbTe(100) on 6 of CuTe(001), with [001] along [100], in 76.4 Å² and 80 atoms; the film is strained by +4.0% and −2.7% in the plane and +0.2% along its normal", "values": {"work_of_separation_J_per_m2": 1.01, "shortest_distance_across_A": 3.06, "contact_potential_eV": -1.37}, "standard_errors": {}, "definitions": {"work_of_separation_J_per_m2": "The energy to part the interface into two relaxed slabs, with the film still strained.", "shortest_distance_across_A": "The shortest distance between an atom of the substrate and one of the film.", "contact_potential_eV": "The film's work function less the substrate's, on the bare faces that join."}, "search": ["the learned potential PET-MAD, with D3's dispersion, relaxed 32 placings, and has a work of separation of 0.99 J/m² for this one", "CuTe ends, before relaxing and in one cell of its face, in Te, Cu at 1.7 Å, Cu at 2.2 Å", "TbTe ends, before relaxing and in one cell of its face, in TbTe, TbTe at 3.1 Å", "the potential has no spin, and was given Y in place of Tb"], "other_endings": [], "bonding": "shortest distance across 3.06 Å (Tb–Te, the film's atom first); contacts within 1.17 times their covalent radii and 0.7 Å of both atoms' shortest: Tb–Te 15.7 per nm² at 3.06–3.24 Å", "structure": {"cell_A": [[6.39, 0.0, 0.0], [0.0, 11.953, 0.0], [0.0, 0.0, 38.4]], "symbols": "Te Cu Cu Te Te Cu Cu Te Te Cu Cu Te Te Cu Cu Te Te Cu Cu Te Te Cu Cu Te Te Cu Cu Te Te Cu Cu Te Te Cu Cu Te Te Cu Cu Te Te Cu Cu Te Te Cu Cu Te Tb Te Tb Te Tb Te Tb Te Tb Te Tb Te Tb Te Tb Te Tb Te Tb Te Tb Te Tb Te Tb Te Tb Te Tb Te Tb Te", "substrate_atoms": 48, "positions_from_the_learned_potential_A": [[1.6, 11.94, 7.41], [1.6, 1.98, 9.07], [0.01, 11.94, 9.59], [6.39, 1.98, 11.24], [1.6, 0.05, 14.26], [1.58, 1.97, 15.99], [0.01, 0.03, 16.39], [6.38, 1.96, 18.24], [1.6, 3.97, 7.41], [1.6, 5.96, 9.07], [0.01, 3.98, 9.59], [6.39, 5.97, 11.24], [1.6, 3.94, 14.34], [1.62, 5.95, 15.88], [0.04, 3.99, 16.48], [6.38, 5.98, 18.25], [1.6, 7.96, 7.41], [1.6, 9.95, 9.07], [0.01, 7.96, 9.59], [6.39, 9.95, 11.24], [1.59, 7.96, 14.28], [1.6, 10.0, 15.84], [0.08, 7.93, 16.43], [6.37, 9.98, 18.07], [4.79, 11.94, 7.41], [4.79, 1.98, 9.07], [3.2, 11.94, 9.59], [3.19, 1.98, 11.24], [4.79, 0.01, 14.29], [4.84, 2.01, 15.9], [3.2, 0.05, 16.39], [3.19, 1.97, 18.22], [4.79, 3.97, 7.41], [4.79, 5.96, 9.07], [3.2, 3.98, 9.59], [3.19, 5.97, 11.24], [4.8, 4.04, 14.38], [4.78, 6.0, 16.05], [3.17, 3.97, 16.48], [3.19, 5.98, 18.25], [4.79, 7.96, 7.41], [4.79, 9.95, 9.07], [3.2, 7.96, 9.59], [3.19, 9.95, 11.24], [4.79, 7.92, 14.33], [4.8, 9.93, 15.86], [3.12, 7.94, 16.43], [3.19, 9.98, 18.06], [4.81, 2.52, 30.36], [1.62, 2.52, 30.99], [1.62, 2.51, 27.88], [4.82, 2.51, 27.44], [4.62, 2.5, 24.5], [1.53, 2.5, 24.45], [1.62, 2.38, 20.87], [4.81, 2.57, 21.52], [4.81, 8.5, 30.36], [1.62, 8.49, 30.99], [1.62, 8.49, 27.88], [4.82, 8.49, 27.44], [4.7, 8.5, 24.39], [1.58, 8.48, 24.58], [1.6, 8.17, 19.89], [4.8, 8.62, 21.32], [1.62, 5.51, 30.36], [4.81, 5.51, 30.99], [4.82, 5.5, 27.88], [1.62, 5.5, 27.44], [1.85, 5.5, 24.5], [4.93, 5.51, 24.45], [4.77, 5.63, 20.9], [1.59, 5.44, 21.54], [1.62, 11.48, 30.36], [4.81, 11.48, 30.99], [4.82, 11.48, 27.88], [1.62, 11.48, 27.44], [1.76, 11.46, 24.38], [4.88, 11.48, 24.58], [4.76, 11.75, 19.99], [1.63, 11.34, 21.33]], "relaxed_positions_A": [[1.6, 11.94, 7.41], [1.6, 1.98, 9.07], [0.01, 11.94, 9.59], [6.39, 1.98, 11.24], [1.6, 0.06, 14.37], [1.59, 1.97, 16.1], [-0.0, 0.02, 16.48], [6.39, 1.96, 18.35], [1.6, 3.97, 7.41], [1.6, 5.96, 9.07], [0.01, 3.98, 9.59], [6.39, 5.97, 11.24], [1.6, 3.94, 14.48], [1.63, 5.97, 15.96], [0.01, 3.99, 16.58], [6.4, 6.0, 18.35], [1.6, 7.96, 7.41], [1.6, 9.95, 9.07], [0.01, 7.96, 9.59], [6.39, 9.95, 11.24], [1.6, 7.96, 14.37], [1.61, 9.99, 15.89], [0.03, 7.93, 16.49], [6.39, 9.96, 18.15], [4.79, 11.94, 7.41], [4.79, 1.98, 9.07], [3.2, 11.94, 9.59], [3.19, 1.98, 11.24], [4.8, 0.0, 14.38], [4.82, 1.99, 15.96], [3.21, 0.03, 16.48], [3.2, 1.96, 18.34], [4.79, 3.97, 7.41], [4.79, 5.96, 9.07], [3.2, 3.98, 9.59], [3.19, 5.97, 11.24], [4.8, 4.03, 14.48], [4.78, 6.0, 16.12], [3.2, 3.97, 16.58], [3.19, 6.0, 18.35], [4.79, 7.96, 7.41], [4.79, 9.95, 9.07], [3.2, 7.96, 9.59], [3.19, 9.95, 11.24], [4.8, 7.9, 14.38], [4.79, 9.92, 15.91], [3.17, 7.94, 16.49], [3.2, 9.97, 18.15], [4.8, 2.51, 30.45], [1.61, 2.51, 31.08], [1.61, 2.5, 27.97], [4.81, 2.5, 27.52], [4.8, 2.5, 24.61], [1.61, 2.49, 24.48], [1.6, 2.39, 20.96], [4.8, 2.53, 21.61], [4.8, 8.48, 30.45], [1.61, 8.48, 31.08], [1.61, 8.47, 27.97], [4.81, 8.48, 27.52], [4.8, 8.49, 24.5], [1.61, 8.47, 24.64], [1.6, 8.22, 20.09], [4.8, 8.61, 21.42], [1.6, 5.49, 30.45], [4.8, 5.49, 31.08], [4.81, 5.49, 27.97], [1.61, 5.49, 27.52], [1.63, 5.49, 24.61], [4.82, 5.5, 24.48], [4.8, 5.59, 20.97], [1.61, 5.45, 21.62], [1.6, 11.47, 30.45], [4.8, 11.47, 31.08], [4.81, 11.46, 27.97], [1.61, 11.46, 27.52], [1.62, 11.45, 24.5], [4.82, 11.47, 24.63], [4.79, 11.7, 20.1], [1.61, 11.33, 21.42]], "largest_force_eV_per_A": 0.026}, "notes_on_the_results": {"known_limit": "Where our DFT code holds a lanthanide's 4f shell in the core, it uses pslibrary's PAW files with an added f projector. That projector was set by agreement with VASP, so a repeat in VASP isn't wholly independent. ", "warnings": ["The joined cell has rearranged, moving an atom of Tb in TbTe by 1.4 Å, and another search could end elsewhere."]}, "run_times": ["structure search with the learned potential PET-MAD and D3 (80 atoms): 103 s on 16 vCPUs (AMD EPYC).", "r²SCAN+rVV10 relaxation of a slab in our DFT code, 3 runs (32 to 80 atoms): 53 to 499 s each on 16 vCPUs (AMD EPYC).", "r²SCAN+rVV10 single point of a slab in our DFT code, 3 runs (32 to 80 atoms): 35 to 220 s each on 16 vCPUs (AMD EPYC)."]}